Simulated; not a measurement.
{"formula": "BaSr2Ni", "space_group": "Pnna", "property": "plasma frequency and Fermi velocity", "method": {"name": "r²SCAN", "program": "The DFT code and BoltzTraP2 26.3.1", "known_error": "In our tests on 28 metals, its plasma frequencies missed the measured ones by 13% in the median and were mostly too high, most of all in the magnets Fe and FeSn, at 1.7 and 2.6 times the measured."}, "notes": ["BoltzTraP2 interpolated the bands from 945 irreducible k-points. The sums over the Fermi surface are at 300 K, without spin–orbit coupling. The plasma frequency is Drude's, unscreened. All electrons are taken to have one mean free path λ, which isn't calculated. Correlations that make electrons heavier are left out."], "values": {"plasma_frequency_eV": 1.35, "rms_fermi_velocity_1e5_m_per_s": 2.67, "resistivity_times_mean_free_path_1e-16_ohm_m2": 77.7, "lowest_plasma_frequency_eV": 1.14, "highest_plasma_frequency_eV": 1.52, "resistivity_times_mean_free_path_along_best_axis_1e-16_ohm_m2": 57.8, "resistivity_times_mean_free_path_along_worst_axis_1e-16_ohm_m2": 110}, "structure": {"cell": {"a": 7.54, "b": 7.19, "c": 13.037}, "sites": [["Ba", "4d", 0.0911, 0.25, 0.25], ["Sr", "8e", 0.0784, 0.2302, 0.5746], ["Ni", "4c", 0.25, 0, 0.4105]], "relaxed_in": "r²SCAN", "starting_structure": "a calculated one from the Alexandria database"}, "ground_state": {"method": "r²SCAN", "program": "dft", "energy_above_hull_meV_per_atom": 79, "magnetic_order": "none"}, "notes_on_the_results": {"notes": ["The plasma frequency is 1.52 eV along b, 1.37 along c and 1.14 along a, with a root mean square of 1.35. On their own k-mesh, these sums have 0.44 states per eV and atom at the Fermi level.", "The resistivity times λ is 57.8 × 10⁻¹⁶ Ω m² along b, 81.9 along c and 110 along a, with a harmonic mean of 77.7."]}, "run_times": {"this_property": ["r²SCAN single point with band energies, 9 runs (16 atoms, 64 k-points): from 19 s (bands at 28 k-points) to 76 s (bands at 945 k-points) on 16 vCPUs (AMD EPYC), summing to 6.1 min.", "BoltzTraP2, band interpolation and Boltzmann transport, 5 runs (16 atoms, 10 bands): from 3 s (28 irreducible k-points) to 7 s (945 irreducible k-points) on 4 vCPUs (AMD EPYC), summing to 20 s.", "Together these used 99 vCPU-minutes."]}}